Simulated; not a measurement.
{"formula": "Rh2VSn", "space_group": "I4/mmm", "property": "surface energy and work function", "of": {"face": "(1 0 1)", "terminations": ["V, with Rh at 0.89 Å beneath it as cut", "Rh, with Sn at 0.89 Å beneath it as cut"]}, "method": {"name": "r²SCAN on a slab", "program": "dft", "known_error": "In our r²SCAN tests on four faces of Fe and Ni, work functions were 0.25 to 1.0 eV too low, and Fe's mean surface energy matched measurement; other magnets' are untested."}, "notes": ["Those differ slightly, which adds to the error of any difference between the runs, and can by itself fail a check.", "The surface stress is rough: in our test on one face of a metal, it went from 0.8 to 1.9 N/m with the mesh and the thickness.", "The moments are sizes, for each element's outermost atoms, however deep those lie. Each is within a sphere whose radius is about 0.4 of its atom's shortest bond, so a change in that bond at the face changes the value by that alone.", "The cut breaks 23.5 Rh–V (2.73 Å), 11.7 Rh–Rh (2.91 Å), 11.7 Rh–Sn (2.73 Å) and 11.7 V–Sn (2.91 Å) bonds per nm², for the two new faces together.", "The slab's two sides differ, so its energy and stress are their means, and any pair of numbers is in the order of the terminations.", "The slab is bare and stoichiometric. A learned potential (PET-OMat) chose its cut and starting positions, from which r²SCAN relaxed it, with its middle held. A reconstruction may have been missed, and no other thickness was tried.", "The values leave out spin–orbit coupling.", "The remaining notes are on the crystal's structure and ground state.", "r²SCAN can give a metal moments that are too large, or that the real one lacks, and can choose the wrong order."], "caution": "Some of these results are doubtful; see the notes after them.", "structure": {"cell": {"a": 4.121, "c": 7.176}, "sites": [["Rh", "4d", 0, 0.5, 0.25], ["V", "2a", 0, 0, 0], ["Sn", "2b", 0, 0, 0.5]], "relaxed_in": "r²SCAN", "starting_structure": "a measured one from the Crystallography Open Database", "slab": {"atoms": 48, "thickness_A": 10.7, "surface_cell": {"a": 8.24, "b": 8.27, "gamma": 90.0}}}, "values": {"mean_surface_energy_J_per_m2": 1.96, "work_function_eV": [3.36, 4.07], "mean_tensile_surface_stress_averaged_over_directions_N_per_m": 0.0, "outer_atoms_move_out_from_slab_middle_A": [{"V": -0.15}, {"Rh": -0.48}], "moment_within_spheres_of_topmost_atoms_μB": [{"V": 2.06}, {"V": 0.15}], "their_moment_within_spheres_in_the_crystal_μB": [{"V": 1.8}, {"V": 1.8}]}, "ground_state": {"method": "r²SCAN", "program": "dft", "energy_above_hull_meV_per_atom": 0, "magnetic_order": "antiferromagnetic"}, "notes_on_the_results": {"notes": ["The slab was started in the crystal's magnetic order, and no other was tried at the face. Some V atoms near a face lost over 1.5 μB. That may be real, but the run may also have settled in a higher state, which would make its values false.", "Another cut of this face, which the learned potential puts about as low or lower, wasn't calculated to the end or failed a check.", "The remaining notes are on the crystal's structure and ground state.", "Learned potentials relaxed some other structures of this formula and put them higher, and DFT didn't calculate them, so one may still be lower."]}, "run_times": {"this_property": ["The learned potential PET-OMat, first guess at the structure, which DFT may not use (16 atoms): 8 s on 4 vCPUs (AMD EPYC).", "The learned potential PET-OMat, screening and relaxations of candidate slabs, 3 runs (at most 96 atoms): from 30 s (1 face) to 2.1 min (9 faces) on 16 vCPUs, summing to 3.5 min.", "r²SCAN relaxation in a fixed cell, 4 runs (spin-polarised, cell with vacuum): from 1.8 min (32 atoms, 49 k-points, 5 steps) to 7.9 min (80 atoms, 14 k-points, 6 steps) on 16 vCPUs (AMD EPYC), summing to 21 min.", "r²SCAN single point, 8 runs (spin-polarised): from 34 s (16 atoms, 10×10×10 k-mesh) to 4.8 min (48 atoms, 49 k-points, cell with vacuum) on 16 vCPUs (AMD EPYC), summing to 26 min.", "r²SCAN relaxation in a fixed cell, with its SCF unconverged (32 atoms, 49 k-points, spin-polarised, cell with vacuum, 5 steps): 49 min on 16 vCPUs (AMD EPYC).", "r²SCAN relaxation in a fixed cell (32 atoms, 49 k-points, spin-polarised, cell with vacuum, 9 steps): 75 min on 32 vCPUs (AMD EPYC).", "Together these used 67 vCPU-hours.", "These runs were for 5 cuts of its faces together."]}}